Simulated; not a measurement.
{"formula": "Ca2MgAuN", "space_group": "P4/mmm", "property": "relaxed structure and formation energy", "method": {"name": "r²SCAN", "program": "our DFT code", "known_error": "On compounds other than oxides and halides in our tests, it missed measured formation enthalpies by 0.06 eV per atom and volumes by 1.6% on average. Its competing phases and elements may have used any of our builds. Put on one zero, their energies agreed within 0.13 meV per atom in nine of ten, but about one magnetic run in fifty ended in another state."}, "notes": ["A learned potential took the relaxation's first steps, and DFT finished it. No distortion of lower symmetry was looked for, except any that an order of spins or orbitals brings, so the crystal may be unstable against one.", "The values with spin–orbit coupling rest on a further run, with no atom moved. All the others leave it out. In our tests on six compounds, our DFT code and VASP differed by 0.01 eV per atom on average in the coupling's effect on the formation energy.", "The hull is built from a list of measured and predicted phases of these elements, in the same method. Most of those were relaxed by a learned potential and then loosely by DFT, which in a few left the potential's cell as it was.", "In our tests the cohesive energies of 22 transition metals missed by 0.4 eV per atom on average, and a compound carries its elements' errors in proportion.", "The states at the Fermi level are averaged over about 0.1 eV.", "The formation energy is relative to fcc Ca, hcp Mg, fcc Au and N₂ molecules.", "Our list of phases has no other structure of this formula, so none was compared."], "values": {"formation_energy_eV_per_atom": -0.784, "energy_above_hull_meV_per_atom": 87, "cohesive_energy_eV_per_atom": 3.6, "band_gap_eV": 0.0, "states_at_fermi_level_per_eV_per_atom": 0.48, "unenhanced_sommerfeld_coefficient_mJ_per_K2_per_mol_of_atoms": 1.13, "density_g_per_cm3": 5.28, "volume_Å3_per_atom": 19.84, "magnetic_order": "none", "formation_energy_with_spin_orbit_eV_per_atom": -0.797, "band_gap_with_spin_orbit_eV": 0.0, "states_at_fermi_level_with_spin_orbit_per_eV_per_atom": 0.34, "dimensions_of_bonding": 3, "is_polar": false, "nearest_neighbours_Å": {"Mg–N": 2.09, "Ca–N": 2.43, "Ca–Au": 3.21}, "neighbours": {"Ca": "2 N at 2.43 Å (180° apart), 4 Mg at 3.21 Å and 4 Au at 3.21 Å", "Mg": "2 N at 2.09 Å (180° apart), 8 Ca at 3.21 Å and 4 Au at 3.44 Å", "Au": "8 Ca at 3.21 Å and 4 Mg at 3.44 Å [cuboctahedron]", "N": "2 Mg at 2.09 Å (180° apart) and 4 Ca at 2.43 Å [NMg₂Ca₄ octahedron]"}, "shortest_distances_of_other_pairs_Å": {"Ca–Ca": 3.44}, "lowest_mixture_of_other_formulas": [{"formula": "CaMg2N2", "space_group": "P-3m1", "share_of_atoms": 0.333, "formation_energy_eV_per_atom": -0.98, "structure_is_from": "the Materials Project"}, {"formula": "CaAu", "space_group": "P2_1/m", "share_of_atoms": 0.267, "formation_energy_eV_per_atom": -0.853, "structure_is_by_analogy": true}, {"formula": "Ca2N", "space_group": "R-3m", "share_of_atoms": 0.2, "formation_energy_eV_per_atom": -0.897, "structure_is_from": "the Materials Project"}, {"formula": "CaMgAu", "space_group": "Pnma", "share_of_atoms": 0.2, "formation_energy_eV_per_atom": -0.685, "structure_is_from": "OQMD"}], "energy_above_that_mixture_meV_per_atom": 87}, "structure": {"cell": {"a": 4.867, "c": 4.187}, "sites": [["Ca", "2e", 0, 0.5, 0.5], ["Mg", "1a", 0, 0, 0], ["Au", "1c", 0.5, 0.5, 0], ["N", "1b", 0, 0, 0.5]], "relaxed_in": "r²SCAN", "before_relaxation": {"source": "a calculated one from the Alexandria database", "space_group": "P4/mmm", "cell": {"a": 4.895, "c": 4.236}, "sites": [["Ca", "2e", 0, 0.5, 0.5], ["Mg", "1a", 0, 0, 0], ["Au", "1c", 0.5, 0.5, 0], ["N", "1b", 0, 0, 0.5]]}}, "notes_on_the_results": {"notes": ["No moments survive from a start with parallel spins."]}, "run_times": {"relaxation_and_ground_state": ["The learned potential PET-MAD, first guess at the structure, which DFT may not use (5 atoms): 15 s on 4 vCPUs (AMD EPYC).", "Our DFT code, r²SCAN single point, 4 runs (5 atoms): from 6 s (300 k-points, spin-polarised, light settings) to 9 s (800 k-points) on 4 vCPUs (AMD EPYC), summing to 29 s.", "Our DFT code, r²SCAN relaxation (5 atoms, 384 k-points, 4 steps): 11 s on 4 vCPUs (AMD EPYC).", "Our DFT code, r²SCAN single point with band energies (5 atoms, 432 k-points, bands at 201 k-points): 13 s on 4 vCPUs (Intel Xeon).", "Our DFT code, r²SCAN single point with density of states (5 atoms, 250 k-points, 2,000-point k-mesh for the density of states): 12 s on 4 vCPUs (Intel Xeon).", "Our DFT code, r²SCAN+SOC single point with density of states (5 atoms, 250 k-points, 2,000-point k-mesh for the density of states): 17 s on 16 vCPUs (AMD EPYC).", "Together these used 9.9 vCPU-minutes."]}}